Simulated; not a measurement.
{"formula": "HfO2", "space_group": "Pnma", "property": "effective masses", "method": {"name": "r²SCAN without spin–orbit coupling or phonons, as the bare bands' conductivity masses, averaged over each edge's carriers at 300 K", "program": "The DFT code and BoltzTraP2 26.3.1", "known_error": "In our tests against HSE06 with spin–orbit coupling, r²SCAN's mean masses were 8% off for the electrons of 12 semiconductors and 13% off for the holes of nine, which were mostly too light."}, "notes": ["A carrier's mass is the harmonic mean over directions.", "The distance to the next band is the least at one k-point, among the states within 0.1 eV of the edge.", "The remaining notes are on the crystal's structure and ground state.", "The gap in r²SCAN is typically 20 to 30% too narrow, by our tests."], "structure": {"cell": {"a": 5.541, "b": 3.316, "c": 6.468}, "sites": [["Hf", "4c", 0.2478, 0.25, 0.1091], ["O", "4c", 0.3601, 0.25, 0.4243], ["O", "4c", 0.4775, 0.25, 0.8404]], "relaxed_in": "r²SCAN", "starting_structure": "a calculated one from the Materials Project"}, "values": {"electron_mass_mₑ": 0.89, "electron_masses_by_direction_mₑ": {"along c": 0.63, "along a": 0.76, "along b": 2.1}, "electron_density_of_states_mass_mₑ": 1.1, "effective_density_of_conduction_states_at_300_K_per_cm3": 2.7e+19, "conduction_bottom_at": "Γ", "distance_to_the_next_conduction_band_eV": 0.92, "hole_mass_mₑ": 1.6, "hole_masses_by_direction_mₑ": {"along c": 1.4, "along b": 1.4, "along a": 2.9}, "hole_density_of_states_mass_mₑ": 2.7, "effective_density_of_valence_states_at_300_K_per_cm3": 1.1e+20, "valence_top_at": "Γ", "distance_to_the_next_valence_band_eV": 0.0}, "ground_state": {"method": "r²SCAN", "program": "dft", "energy_above_hull_meV_per_atom": 116, "magnetic_order": "none"}, "notes_on_the_results": {"notes": ["The remaining notes are on the crystal's structure and ground state.", "The crystal lies 116 meV per atom above another structure of this formula, a measured one (COD 1528988) in space group P2_1/c."]}, "run_times": {"this_property": ["r²SCAN single point with band energies, 2 runs (12 atoms, 72 k-points): 10 s (bands at 69 k-points) and 11 s (bands at 90 k-points) on 4 vCPUs.", "r²SCAN single point with band energies, 4 runs (12 atoms, 72 k-points): from 7 s (bands at 320 k-points) to 11 s (bands at 259 k-points) on 16 vCPUs, summing to 37 s.", "BoltzTraP2, band interpolation and Boltzmann transport (12 atoms, 4 bands, 671 irreducible k-points): 32 s on 4 vCPUs (Intel Xeon).", "Together these used 13 vCPU-minutes."]}}